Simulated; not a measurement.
{"step": "Si3H8* → SiH3SiH2* + SiH3*", "covered_by": "F*, 21 in the cell, or 15.4 a nm²", "face": "C54-TiSi₂(111)", "about": "Part of a network of reactions for the thermal atomic layer deposition of TiSi2 on itself. The slab was cut from the crystal at rev-vdW-DF2's lattice (a = 4.805, b = 8.267, c = 8.541 Å), and is 6.9 Å thick, with its lowest 42% of atoms held and Si outermost. In rev-vdW-DF2 it had the lowest surface energy of 26 endings of 9 low-index faces that aren't polar, each in its smallest cell, at chemical potentials midway between those of the film's equilibria with its two neighbouring solids. In rev-vdW-DF2's tests of this slab with Cl, CO and an adatom, a finer k-mesh than the energies' moved an energy of adsorption by up to 0.01 eV (1.1%), a wider cell (where the site was the same) by 0.006 eV (0.5%), and more held layers by 0.04 eV (3.5%), where the percentages are of those energies' mean size. The film is taken to be this form of the crystal, though it may grow in another, or be amorphous.", "method": "Plane-wave PAW DFT in our DFT code. rev-vdW-DF2 made the structures and vibrations, from starts that learned potentials proposed, and r²SCAN+rVV10, optB88-vdW and RPBE are single points on those structures. optB88-vdW is close kin to rev-vdW-DF2, so their agreement shows little. RPBE has no dispersion, so it binds large fragments too weakly, to the slab and to each other. A star marks what is adsorbed. Energies are electronic, with no zero-point energy unless they say so. PET-MAD ran with D3 dispersion. The slab is Ti24Si48, with its lowest 30 atoms held, in a cell of 1.36 nm² by 25 Å, with a dipole correction. Its k-mesh is 2×2 shifted for structures and 3×3 for energies, which are extrapolated from a Gaussian smearing of 0.2 eV. Each energy had a search for lower electronic states. rev-vdW-DF2's also tested for a magnet, and the other methods have spin only where it found one. In a bond or a structure the slab's atoms are marked (s) and the layer's (l), and z is from the slab's highest atom under the layer alone. Atoms count as bonded within 1.22 times the sum of their covalent radii plus 0.1 Å, and hollows of different stacking aren't told apart. Wavenumbers are with the slab held still, so by the reduced mass the stretch of a bond to one of its atoms is too low, by up to about half where that atom is much the lighter. The layer is held still too, so the stretch of a heavy atom's bond to one of its light atoms can be several times too low. The layer's copies are spectators, and whatever the equation names is added to them. Every structure has that same count, which stay whole on the slab but are arranged anew, and its energy is taken against the layer alone, as its own search arranged it, which needn't be the lowest way. What is added can squeeze the spectators into the rest of a small cell, which can cost more than on a wide face at this coverage. Only a metal atom that is added, bare or in a complex, may bond to spectators, and not if one of its ligands is their like. Any other bond to one counts as another species, and so as another step. Whether such a layer would form, or last at a process's temperature, isn't tested here. Each reactant and product is at its lowest found, in a cell of its own with the whole layer. But Si3H8* was sought by landing the free molecule, so a lower form may lie behind a barrier. A path may pass through such a form, and the values still count from the given one.", "the_layer_alone_in_rev-vdW-DF2": {"copies_by_their_bonds": {"F to 1 Si and 1 Ti": 11, "F to 1 Si": 9, "F to 2 Ti": 1}, "it_rebuilds_the_face": "It moves atoms of the slab by up to about 1.7 Å."}, "search": "The learned potential PET-MAD began 36 scans and 80 guesses with the bonds half made, tried tops in 112 further arrangements of the spectators, and refined the lowest. DFT tried 1 of its lowest paths, and a lower one may exist. Moves between sites, of the spectators too, are taken to be faster than the step.", "known_errors": ["Against 15 barriers of small molecules on Ru, Rh, Ir and NiAl, derived from measurements (three are those of functionals that match molecular beams, one of them RPBE), the mean absolute error was 0.41 eV (46% of the mean size) in rev-vdW-DF2, 0.50 (55%) in r²SCAN+rVV10, 0.35 (39%) in optB88-vdW and 0.16 (18%) in RPBE. On average rev-vdW-DF2 put the 7 from the gas 0.56 eV (77%) too low, the 5 splittings on the surface 0.29 eV (31%) too low and the 3 recombinations 0.28 eV (22%) too high. In rev-vdW-DF2, 29 differences between them of over 0.2 eV (0.87 on average) were 58% off, and 86% had the right sign. So rev-vdW-DF2 missed our pass mark (0.2 eV and 25%, with differences under 50% off and 85% right in sign). RPBE met it. Trends between faces are barely tested. No measured case had a halogen, a precursor or a large ligand, or was on Mo or a silicide.", "That check is of clean faces. Among spectators only two values were checked, water's binding among O on Ru and CO's barrier to burning among O on Rh (with 0.44 of a layer, against the measured 0.5), and the mean absolute error was 0.18 eV (20% of the mean size) in rev-vdW-DF2, 0.33 (37%) in r²SCAN+rVV10, 0.18 (21%) in optB88-vdW and 0.27 (30%) in RPBE. These are too few for a pass.", "A lower arrangement may exist. A fragment that is no step's reactant has seldom had such a start.", "Of 161 random states and tops on covered faces, a search twice as long from another seed found one lower by over 0.1 eV for 29 (18%), by 1.12 eV at most, and only a higher one for 25. It found one for 1 of the 2 that had none.", "In 14 random cases with no spin in the narrower cells, VASP's r²SCAN+rVV10 gave the saddles' heights over their two ends within 0.008 eV of this program's on average (1.0% of their mean size), and 0.04 eV at worst."], "outcome": "On the lowest proposed path DFT couldn't converge this step's saddle, so the barrier is only an estimate, which may be too high or too low. The top is no stationary point: DFT relaxed it with its reacting coordinates held where PET-MAD's path was highest, and with springs on any other bond within the adsorbate that was about to part. ", "top_above_the_free_molecule_eV": {"clean": {"rev-vdW-DF2": -0.51, "r²SCAN+rVV10": -0.48, "optB88-vdW": -0.39, "RPBE": 0.73}}, "top_above_the_products_eV": {"clean": {"rev-vdW-DF2": 0.59, "r²SCAN+rVV10": 0.66, "optB88-vdW": 0.63, "RPBE": 0.79}}, "in_rev-vdW-DF2": {"apart": {"SiH3SiH2*": "Si to 1 Si", "SiH3*": "Si to 1 Si"}, "at_the_top": {"bonds_to_the_slab_Å": {"Si5–Si(s)": [2.71], "Si8–Si(s)": [2.37, 2.52], "Si8–Ti(s)": [2.65, 2.69, 3.14], "H10–Ti(s)": [1.82], "H10–Si(s)": [1.89]}, "own_bonds_Å": {"Si1–H2": 1.49, "Si1–H3": 1.49, "Si1–H4": 1.49, "Si1–Si5": 2.37, "Si5–H6": 1.5, "Si5–H7": 1.5, "Si5–Si8": 2.52, "Si8–H9": 1.66, "Si8–H10": 1.72, "Si8–H11": 1.48}, "bader_charge_e": -0.22, "bader_charges_e": {"Si1": 2.16, "Si5": 1.15, "Si8": 1.17}, "work_function_eV": {"the_layer_alone": 6.3, "with_it": 5.6}, "wavenumbers_cm-1": "17 59 64 106 134 175 221 258 320 336 403 442 489 564 589 615 636 669 821 825 873 912 913 1026 1241 1402 1464 2105 2131 2154 2177 2209 2212", "to_the_nearest_spectators_Å": ["H11–F(l) 2.07", "H10–F(l) 2.39", "H10–F(l) 2.47"]}}, "notes": ["In rev-vdW-DF2 the reactant's state has a rearranged layer and slab, which by themselves lie 1.12 eV below those against which the top is taken. The path wasn't joined to it, so no energy or rate is taken from that state."], "notes_on_the_results": {"doubts": ["SiH3SiH2*, with the layer, moves an atom of the slab by about 2.25 Å, so it doesn't simply lie on the face as that was cut.", "SiH3*, with the layer, moves an atom of the slab by about 2.2 Å, so it doesn't simply lie on the face as that was cut.", "The top, with the layer, moves an atom of the slab by about 2.12 Å, so it doesn't simply lie on the face as that was cut."]}, "run_times": ["a search for a fragment's layers with the learned potential PET-MAD (102 atoms): 4,499 s on 16 vCPUs (AMD EPYC).", "anneals by molecular dynamics, and relaxations with a learned potential, and not DFT (93 atoms): 82 s on one shared H100.", "relaxations with a learned potential, and not DFT (93 atoms): 4 s on one shared H100.", "rev-vdW-DF2 relaxation of a slab in our DFT code, 5 runs (93 atoms): 66 to 107 s each on 16 vCPUs (AMD EPYC).", "rev-vdW-DF2 single point on a slab in our DFT code, with a search for lower electronic states, 4 runs (93 to 104 atoms): 66 to 605 s each on 16 vCPUs (AMD EPYC, Intel Xeon).", "a search for a fragment's poses with the learned potential PET-MAD (83 atoms): 1,193 s on 16 vCPUs (AMD EPYC).", "a search for a step's saddles with the learned potential PET-MAD, 2 runs (83 to 104 atoms): 1,374 to 5,620 s each on 16 vCPUs (AMD EPYC).", "a search for a fragment's poses among spectators with the learned potential PET-MAD (104 atoms): 3,231 s on 16 vCPUs (Intel Xeon).", "rev-vdW-DF2 search for a saddle and its ends in our DFT code, with the learned potential PET-MAD choosing the steps (104 atoms): 893 s on 16 vCPUs (Intel Xeon).", "r²SCAN+rVV10 single point on a slab in our DFT code, with a search for lower electronic states, 2 runs (93 to 104 atoms): 146 to 376 s each on 16 vCPUs (AMD EPYC, Intel Xeon).", "optB88-vdW single point on a slab in our DFT code, with a search for lower electronic states, 2 runs (93 to 104 atoms): 48 to 55 s each on 16 vCPUs (AMD EPYC).", "RPBE single point on a slab in our DFT code, with a search for lower electronic states, 2 runs (93 to 104 atoms): 42 to 82 s each on 16 vCPUs (AMD EPYC, Intel Xeon).", "rev-vdW-DF2 force constants of an adsorbate by finite differences in our DFT code, 2 runs (104 atoms): 583 to 1,110 s each on 16 vCPUs (Intel Xeon)."]}